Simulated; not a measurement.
{"formula": "AgMgAsO4", "space_group": "I-4", "property": "point defect", "of": {"defect": "Cr on Mg's site"}, "method": {"name": "r²SCAN supercell at one k-point, searched from several starting structures in PBEsol, relaxed in VASP, given its energies by single points in our DFT code, corrected for its size, and set against HSE06's band edges", "program": "VASP 6.6.1 for the supercells' structures, with our DFT code for their energies, our DFT code for the band edges and the permittivity, and pydefect 0.10.1 for the correction", "known_error": "Twenty-nine levels of Ti to Cu, nearly all in tetrahedral semiconductors, were 0.2 eV from measured ones on average, but both in gaps of over 3.5 eV were 0.8 too high; formation energies were 0.5 eV off for Schottky and Frenkel pairs, nearly all in halides, and a like calculation of neutral oxygen vacancies was 0.8 eV off. All those tests but the oxygen vacancies' had VASP's energies for the supercells, and not our DFT code's. The cells weren't relaxed again in our DFT code, which would usually change the energies only slightly. A capture's relaxation and emission peak are more sensitive to that."}, "notes": ["Charges from +4 to 0 were calculated, in a supercell of 56 atoms whose images lie 10.5 Å apart. There, at one mean-value k-point, away from Γ, VASP relaxed 25 defect structures with PBEsol, and then, with r²SCAN, the best at each charge that the defect held. A relaxation stops, often at its first step in the second functional, once it is predicted to gain under 4 meV more in the first or 8 meV in the second, and that gain is counted. One that runs out of steps may have up to 50 meV left. The size correction (after Kumagai and Oba) uses a static permittivity of 5.5 to 7.8 by axis.", "The remaining notes are on the crystal's structure and ground state.", "r²SCAN puts Cu's and Ag's filled d levels too high, so such a compound's gap is typically 0.8 to 1.5 eV too narrow, and can close."], "caution": "Some of these results are doubtful; see the notes after them.", "structure": {"cell": {"a": 5.25, "c": 7.857}, "sites": [["Ag", "2a", 0, 0, 0], ["Mg", "2b", 0, 0, 0.5], ["As", "2c", 0, 0.5, 0.25], ["O", "8g", 0.1494, 0.2806, 0.3713]], "relaxed_in": "r²SCAN", "starting_structure": "a calculated one from the Alexandria database"}, "values": {"host_band_gap_eV": 3.52, "stable_charges": [2, 1, 0], "further_charges_may_be_stable": true, "transition_levels": [{"charges": "+2/+1", "above_valence_band_eV": 0.77, "below_conduction_band_eV": 2.75}, {"charges": "+1/0", "above_valence_band_eV": 2.39, "below_conduction_band_eV": 1.12}], "formation_energy_with_fermi_level_at_valence_band_top_eV": {"+2": -0.85, "+1": -0.08, "0": 2.31}, "formation_energy_with_fermi_level_in_mid_gap_eV": 1.68, "growth_for_these_energies": {"chemical_potentials_from_elements_at_0_K_eV": {"Cr": -4.81, "Mg": -5.69}, "in_equilibrium_with": ["the phases into which the crystal would decompose, in its place", "elemental Ag", "solid AgMg₄(AsO₄)₃ (structure by analogy)", "solid Ag₃AsO₄ (structure by analogy)", "solid AgCrO₂ from the Materials Project", "solid MgAs₂O₆ (structure by analogy)"]}, "unpaired_electrons": {"+2": 2, "+1": 3, "0": 4}, "capture_of_a_carrier": {"charge_before": 0, "captures": "hole", "zero_phonon_line_eV": 2.39, "relaxation_energy_eV": null, "mean_phonon_energy_meV": null, "huang_rhys_factor": null, "classical_barrier_to_nonradiative_capture_eV": null, "emission_peak_if_radiative_eV": null, "emission_width_at_300_K_eV": null}}, "ground_state": {"method": "r²SCAN", "program": "our DFT code", "energy_above_hull_meV_per_atom": 55, "magnetic_order": "none"}, "notes_on_the_results": {"notes": ["Aligned by the mean electrostatic potential, HSE06's valence-band top lies 0.94 eV below r²SCAN's, and its conduction-band bottom 0.45 eV above r²SCAN's, whose gap is 2.12 eV with the supercell's settings. Unless it is said below, a deep level stays put while those edges move, so its depth changes by that edge's shift.", "The formation energies and levels are from single points in our DFT code with r²SCAN, at the same k-point, on the structures that VASP relaxed: the perfect cell's and the defect's at charges of +4, +2, +1 and 0. The elements' energies are our DFT code's too, as the chemical potentials are. The structures, the spins, the orbitals that decide which states count and the relaxation that follows a capture are VASP's. So are r²SCAN's own gap and band edges above, and the energy by which the perfect crystal traps a carrier, which therefore compares only roughly with the energies here. Any other structure's energy is VASP's, plus the two codes' difference at the nearest of those charges.", "At a charge of +2, with two unpaired electrons and 95% of the atoms' spin on one Cr, it has 4 O at 1.79 Å, where Mg had 4 O at 1.95 Å. At a charge of +1, with three unpaired electrons and 96% of the atoms' spin on one Cr, it has 4 O at 1.87 to 1.92 Å, where Mg had 4 O at 1.95 Å. At a charge of 0, with four unpaired electrons and 97% of the atoms' spin on one Cr, it has 4 O at 2.00 Å, where Mg had 4 O at 1.95 Å.", "By these energies the crystal can't form from O₂ at 1000 K and 1 bar (−1.10 eV for O), so, of the growths that its competing phases allow, the one that needs the least of that gas is taken, whether or not it is the best. These energies put the crystal 55 meV per atom above its competing phases of other formulas, so it is taken as level with them, which narrows the chemical potentials' range or fixes them.", "At a charge of 0 the defect can capture a hole from the valence-band top, which frees 2.39 eV. The energy that the atoms then give to phonons is too sensitive to the small forces that were left on the initial structure, so it isn't given, and nor is what follows from it. Any error in HSE06's gap passes into these energies. Transitions within Cr's own d or f shells weren't calculated. The hole is taken from its band's edge, though by this method it first traps itself in this crystal, by 0.86 eV, which would lower the zero-phonon line by as much.", "Where Cr has a partly filled d or f shell, its levels are less sure, since r²SCAN misplaces such a shell. No run was made at a negative charge, since the search stops where PBEsol shows no level of the defect's own for more electrons, so such a state isn't ruled out.", "With the Fermi level at the valence-band top, the formation energy is 1.17 eV at a charge of +4. By these runs that charge is never stable, and in a larger cell the defect may not keep it.", "With the Fermi level less than 0.42 eV above the valence-band top its energy is below zero, so it would form until it had pushed the Fermi level back. No growth is in equilibrium with so unstable a crystal. Its own atoms' chemical potentials are on average 0.06 eV higher than those that are used, and one element's may be many times that, which would shift the formation energies, but not the levels.", "The size correction reaches 1.6 eV, so the energy at a charge of +2 is less sure. The level (+2/+1) lies inside r²SCAN's own valence band, and would leave the gap if it moved with that edge to HSE06's. By this method, the last hole at a charge of +2 is bound hardly more deeply, if at all, than one that traps itself in the perfect crystal, which gains 0.86 eV with its self-interaction avoided. So it may belong or pass to the host, and that charge may not be stable. Only the nearest neighbours are listed, so longer bonds may be left out. HSE06 often makes so wide a gap too narrow, by a few tenths of an eV or, in the widest, by over 2 eV, so levels may lie further from one edge or both than is given, and one just inside the true gap may be missed. The edges' error also passes into the formation energies of charged states, and of those with a shallow or localised carrier."]}, "run_times": {"this_property": ["Our DFT code, r²SCAN single point (7 atoms, 72 k-points): 6 s on 4 vCPUs (AMD EPYC).", "Our DFT code, HSE06 single point with band energies (7 atoms, 5×5×5 k-mesh, bands at 1 k-point): 24 s on 16 vCPUs (AMD EPYC).", "Our DFT code, r²SCAN single point with band energies (7 atoms, 6×6×6 k-mesh, bands at 4 k-points): 8 s on 4 vCPUs (AMD EPYC).", "Our DFT code, r²SCAN DFPT Γ-point phonons, permittivity and Born charges with their ground state (7 atoms, 5×5×5 k-mesh, further k-points of its own for the field's response): 15 s on 16 vCPUs (AMD EPYC).", "pydefect, finite-size charge corrections, 27 runs: 2 to 4 s each on 4 vCPUs (AMD EPYC), summing to 60 s.", "Our DFT code, r²SCAN single point, 5 runs (56 atoms, 1 k-point): from 28 s (charged cell) to 42 s (spin-polarised, charged cell) on 4 vCPUs (Intel Xeon), summing to 3.1 min.", "Its runs, timed or not, include those on the perfect crystal, and any on an element, but not those behind its hull of competing phases."]}}